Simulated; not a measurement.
{"material": "NiBi₂ with Pt on 2 of 8 Ni sites", "family": "alloyed compounds of solder joints and wire bonds", "design": {"compound": "NiBi2", "pad_additive": "Pt", "pad_percent": 30, "solder_additive": "none", "solder_percent": 30}, "formula": "Ni3PtBi8", "started_from": "a measured structure of the plain compound (Clarke et al., Chemistry of Materials, 2019; Crystallography Open Database 4003075)", "space_group_of_that_start": "C2/m", "method": "r²SCAN, at 0 K, with the cell and atoms relaxed and without spin–orbit coupling", "check_against_measurements": {"summary": "For plain compounds the change of volume passed its check against diffraction, where differences between two missed by 1.6 percentage points (root mean square, 106 crystals), or 2.1 for those of Fe and Co (19). So did an additive's effect on it in alloys without Fe or Co, missing by 0.8 in 10 series. The heat was compared with calorimetry on 52 crystals, and on 11 additions, whose effects it missed by 3.7 kJ for each mole of atoms, against a bar of 2.5, and the energy above rivals is unchecked.", "properties": {"change of volume": {"bar": "missed, with an error in an additive's effect of 1.01 percentage points in alloys with Fe or Co, the only ones that missed, against a bar of 1 and 1.7 for predicting no change", "least_change_taken_as_resolved": "2.2 percentage points"}, "heat of reaction": {"bar": "missed, with an error in a change of 11 kJ for each mole of atoms, against a bar of 8 and 27 for predicting no change", "least_change_taken_as_resolved": "11.1 kJ/mol of atoms"}}}, "warnings": "The compound is in the lowest of the ordered structures that were tried, which isn't always the one that is known, and it may form only when hot or under pressure. Most measured compounds of Cu, Ni, Fe and Co give out more heat than is calculated, so a positive heat needn't mean that one doesn't form. The rivals are the elements and a list of binary compounds, calculated in the same way, with no solid solutions or ternary compounds. Phonons aren't tested.", "volume_change_on_forming_from_the_solid_elements_percent": -13.45, "heat_of_formation_kJ_per_mole_of_atoms": -2.96, "energy_above_its_rivals_kJ_per_mole_of_atoms": 3.7, "rivals_lowest_mixture_by_shares_of_the_atoms": {"Ni": 0.25, "Bi": 0.5, "PtBi2": 0.25}, "largest_move_of_an_atom_on_relaxing_angstrom": 0.16, "largest_strain_of_the_cells_shape_percent": 0.8, "passes_the_test_of_stability": true, "test_of_stability": "On relaxing, no atom moves by over 0.6 Å and the cell's shape strains by at most 12%. The crystal also lies at most 5 kJ for each mole of atoms above its rivals, or, if the compound without additives already lies above its own rivals, at most 5 kJ more than that.", "volume_cubic_angstrom_per_atom": 24.646, "density_g_per_cm3": 11.471, "structure_before_relaxing": {"cell_angstrom": [[8.0451, 0.0, 0.0], [2.8569, 8.5432, 0.0], [1.9064, 3.697, 8.6899]], "symbols": ["Ni", "Ni", "Bi", "Bi", "Bi", "Bi", "Ni", "Pt", "Bi", "Bi", "Bi", "Bi", "Ni", "Ni", "Bi", "Bi", "Bi", "Bi", "Ni", "Pt", "Bi", "Bi", "Bi", "Bi"], "fractional_positions": [[0.59755, 0.6156, 0.24925], [0.15245, 0.8844, 0.50075], [0.77948, 0.57965, 0.95948], [0.97052, 0.92035, 0.79052], [0.91195, 0.7086, 0.21385], [0.83805, 0.7914, 0.53615], [0.09755, 0.6156, 0.74925], [0.65245, 0.8844, 0.00075], [0.27947, 0.57965, 0.45948], [0.47052, 0.92035, 0.29053], [0.41195, 0.7086, 0.71385], [0.33805, 0.7914, 0.03615], [0.34755, 0.1156, 0.99925], [0.90245, 0.3844, 0.25075], [0.52947, 0.07965, 0.70948], [0.72052, 0.42035, 0.54052], [0.66195, 0.2086, 0.96385], [0.58805, 0.2914, 0.28615], [0.84755, 0.1156, 0.49925], [0.40245, 0.3844, 0.75075], [0.02947, 0.07965, 0.20947], [0.22052, 0.42035, 0.04052], [0.16195, 0.2086, 0.46385], [0.08805, 0.2914, 0.78615]]}, "structure_after_relaxing": {"cell_angstrom": [[8.0692, 0.0108, -0.029], [2.8769, 8.4867, -0.0077], [1.886, 3.6761, 8.6357]], "symbols": ["Ni", "Ni", "Bi", "Bi", "Bi", "Bi", "Ni", "Pt", "Bi", "Bi", "Bi", "Bi", "Ni", "Ni", "Bi", "Bi", "Bi", "Bi", "Ni", "Pt", "Bi", "Bi", "Bi", "Bi"], "fractional_positions": [[0.59389, 0.61519, 0.25444], [0.15002, 0.88474, 0.502], [0.79112, 0.56941, 0.96039], [0.97408, 0.92122, 0.78219], [0.90943, 0.69543, 0.21972], [0.84985, 0.79297, 0.53836], [0.09339, 0.61618, 0.75193], [0.65617, 0.88402, -0.00308], [0.28066, 0.59152, 0.45025], [0.46221, 0.91744, 0.29484], [0.39746, 0.71739, 0.7123], [0.3398, 0.79576, 0.03663], [0.34043, 0.11543, 1.00734], [0.89971, 0.38314, 0.25249], [0.54152, 0.07952, 0.69455], [0.72671, 0.41831, 0.5346], [0.65836, 0.20822, 0.96878], [0.59702, 0.29886, 0.28606], [0.84653, 0.11561, 0.4984], [0.40759, 0.38508, 0.74663], [0.02995, 0.08086, 0.21532], [0.21085, 0.41926, 0.0428], [0.15051, 0.20467, 0.46343], [0.0927, 0.28977, 0.78964]]}, "additives_sites": "One ordered arrangement, the lowest that the learned potential PET-MAD found on relaxing candidates. It also gave the starting volume.", "unused_percentage": "Where the design's additive is \"none\", nothing is added, and the percentage beside it has no effect.", "run_times": ["search of arrangements with the learned potential PET-MAD (24 atoms): 55 s on 16 vCPUs (AMD EPYC).", "r²SCAN relaxation of the cell (24 atoms): 2,429 s on 16 vCPUs (Intel Xeon).", "r²SCAN relaxation of the cell (24 atoms): 925 s on 60 vCPUs (Intel Xeon).", "r²SCAN bands in the DFT code (24 atoms): 168 s on 60 vCPUs (Intel Xeon)."]}